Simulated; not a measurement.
{"material": "V₂C on InP(001)", "family": "metallic compounds on III–V and II–VI semiconductors", "design": {"semiconductor": "InP", "face": "(001)", "contact": "V2C"}, "name": "V₂C on InP(001)", "semiconductor": "InP", "semiconductor_face": "(001)", "contact": "V2C", "contact_structure": "relaxed from COD 1533881", "contact_space_group": "Pbcn", "spin": "none, so any magnetic order is left out", "terminating_element": null, "segregated_element": null, "method": "Periodic cells of alternating semiconductor and contact, each with two interfaces and its own orientation of the contact, which takes the strain. The learned potential PET-MAD chose each cell's endings and arrangement. Our DFT code then relaxed all but the semiconductor's middle in r²SCAN (PAW, 480 eV). A barrier joins r²SCAN's Fermi level to the bulk's HSE06 band edges through the electrostatic potential in that middle, with spin–orbit coupling in the valence edge. It and the interface energy are means of the cell's two interfaces. The interface energy is against the bulk semiconductor and the strained contact, whose strain energy is the learned potential's, at the chemical potentials given, which are in the middle of any range that is left free, and against the pure element for any added atoms. That with no reservoir has each cell at the potentials that favour it least, of those that the two crystals allow. A relaxation has settled once its forces are under 0.12 eV/Å and the next step promises under 0.03 eV, or once they are under 0.35 eV/Å and two steps have gained under 0.03 eV.", "check_against_measurements": {"summary": "This method failed its comparison with measurements on such contacts. Against 47 published barriers of cleanly laid contacts on III–V crystals, nearly all pure metals and two on an antimony-covered face, it was 0.30 eV off (root mean square), and 0.19 eV too low on average. The difference between two contacts on one crystal was 0.22 eV off, which is worse than the 0.17 eV of predicting none, though the difference between two semiconductors under one metal did beat that. These compounds, the ordered alloys and interface energies are unchecked. So these values are this method's, and aren't known to be a real contact's.", "properties": {}}, "notes": ["every interface is clean and at 0 K; the search lets the outer 3 to 4 Å of each crystal mix, which for a reactive metal can take up most or all of the contact, as that may be only 11 Å thick", "the search is short and can miss the lowest arrangement, and the barriers have no image lowering or band bending", "the k-mesh is shifted to leave out the zone's centre, so states at a band's very edge aren't sampled; a negative barrier means that the Fermi level lies in the band, and its size is rough", "VASP supplied the band edges' small steps from the k-mesh to the true extrema, and the spin–orbit shift"], "caution": "Some of these results are doubtful; see the notes after them.", "electron_barrier_eV": 0.34, "hole_barrier_eV": 1.0, "hse06_band_gap_eV": 1.34, "interface_energy_J_per_m2": 0.84, "interface_energy_with_no_reservoir_J_per_m2": 1.59, "values_are": "means over the cells", "cells_without_a_result": 0, "barrier_standard_error_eV": 0.1, "barrier_standard_error_is": "from the 0.14 eV by which such a contact's cells usually scatter", "chemical_potentials_against_the_elements_eV": {"In": -0.38, "P": -0.38, "V": -0.45, "C": -0.9}, "cells": [{"contact_face": "(110)", "contact_strains_percent": [1.4, -5.9], "area_angstrom2": 104.6, "formula": "C36In48P57V84", "electron_barrier_eV": 0.41, "hole_barrier_eV": 0.93, "interface_energy_J_per_m2": 0.46, "rough_electron_barriers_at_the_semiconductors_upper_and_lower_faces_from_the_field_in_its_middle_eV": [0.3, 0.52], "k_mesh": [4, 2, 1], "largest_force_eV_per_angstrom": 0.082, "relaxation_settled": true, "thickest_mixed_layer_angstrom": 0.0, "contact_atoms": 120, "contact_atoms_over_3.6_angstrom_from_the_semiconductors": 53, "structure_from_the_learned_potential": {"lattice_angstrom": [[8.349, 0.0, 0.0], [0.0, 12.523, 0.0], [1.784, 2.917, 37.483]], "species": ["V", "V", "V", "V", "C", "C", "C", "C", "V", "V", "C", "C", "V", "C", "C", "V", "V", "C", "C", "V", "C", "C", "V", "V", "V", "V", "V", "V", "V", "V", "V", "V", "V", "V", "V", "V", "P", "P", "P", "P", "P", "P", "P", "P", "In", "In", "In", "In", "In", "In", "P", "P", "P", "P", "P", "P", "In", "In", "In", "In", "In", "In", "P", "P", "P", "P", "P", "P", "In", "In", "In", "In", "In", "In", "P", "P", "P", "P", "P", "P", "In", "In", "In", "In", "In", "In", "P", "P", "P", "P", "P", "P", "In", "In", "In", "In", "In", "In", "P", "P", "P", "P", "P", "P", "In", "In", "In", "In", "In", "In", "P", "P", "P", "P", "P", "P", "In", "In", "In", "In", "In", "In", "P", "P", "P", "P", "P", "P", "In", "In", "In", "In", "In", "In", "P", "P", "P", "P", "P", "P", "V", "P", "V", "V", "V", "V", "V", "V", "V", "V", "V", "V", "V", "V", "C", "C", "V", "C", "C", "V", "V", "C", "V", "C", "V", "V", "C", "C", "C", "C", "V", "C", "V", "C", "V", "V", "V", "V", "V", "V", "V", "V", "V", "V", "V", "V", "V", "V", "V", "V", "V", "V", "V", "V", "V", "C", "C", "C", "C", "C", "C", "C", "C", "C", "C", "C", "C", "V", "V", "V", "V", "V", "V", "V", "V", "V", "V", "V", "V", "V", "V", "V", "V", "V", "V"], "cartesian_positions_angstrom": [[1.747, 5.848, -15.81], [7.32, 10.019, -15.806], [5.532, 6.477, -15.796], [4.539, 1.679, -15.757], [6.42, 8.237, -15.769], [0.843, 4.068, -15.775], [3.646, 12.415, -15.746], [0.858, 10.3, -15.751], [2.752, 10.659, -15.712], [8.316, 2.305, -15.723], [3.643, 6.097, -15.718], [6.427, 1.943, -15.687], [7.857, 7.242, -14.854], [1.428, 7.556, -14.842], [6.97, 11.712, -14.838], [2.283, 3.093, -14.828], [5.073, 11.399, -14.823], [4.169, 3.369, -14.786], [4.149, 9.652, -14.785], [3.319, 7.845, -14.792], [6.912, 5.513, -14.78], [1.395, 1.327, -14.763], [0.519, 12.051, -14.702], [6.054, 3.701, -14.69], [0.998, 9.313, -14.004], [0.106, 4.576, -13.99], [2.934, 0.376, -13.937], [5.694, 8.728, -13.931], [3.829, 5.162, -13.896], [6.653, 0.936, -13.892], [7.136, 10.708, -13.032], [6.158, 6.301, -13.02], [1.537, 6.596, -13.019], [0.869, 2.03, -12.939], [4.316, 2.369, -12.885], [3.84, 10.219, -12.832], [1.68, 11.159, -12.822], [7.088, 2.951, -12.722], [2.016, 4.2, -12.696], [4.892, 12.433, -12.675], [7.721, 8.215, -12.631], [3.983, 7.395, -12.557], [5.359, 4.334, -12.228], [8.323, 12.539, -12.156], [5.847, 10.349, -10.54], [2.453, 2.073, -10.531], [1.82, 6.304, -10.307], [6.475, 6.279, -10.284], [2.713, 10.405, -10.234], [5.551, 2.054, -10.207], [6.197, 12.431, -8.945], [2.134, 0.013, -8.934], [2.146, 4.147, -8.911], [6.226, 8.385, -8.849], [6.296, 4.136, -8.83], [2.06, 8.374, -8.798], [4.166, 12.522, -7.364], [4.185, 4.206, -7.368], [4.158, 8.329, -7.341], [-0.009, 12.52, -7.504], [0.064, 4.112, -7.39], [-0.041, 8.396, -7.348], [4.177, 2.098, -5.902], [4.175, 6.26, -5.873], [4.175, 10.435, -5.889], [0.007, 2.034, -5.921], [0.001, 6.245, -5.928], [-0.005, 10.49, -5.911], [6.262, 10.436, -4.428], [6.262, 2.087, -4.428], [6.262, 6.262, -4.428], [2.087, 10.436, -4.428], [2.087, 2.087, -4.428], [2.087, 6.262, -4.428], [6.262, 0.0, -2.952], [6.262, 4.174, -2.952], [6.262, 8.349, -2.952], [2.087, 0.0, -2.952], [2.087, 4.174, -2.952], [2.087, 8.349, -2.952], [0.0, 8.349, -1.476], [0.0, 12.524, -1.476], [0.0, 4.174, -1.476], [4.174, 8.349, -1.476], [4.174, 12.524, -1.476], [4.174, 4.174, -1.476], [0.0, 10.436, 0.0], [0.0, 2.087, 0.0], [0.0, 6.262, 0.0], [4.174, 10.436, 0.0], [4.174, 2.087, 0.0], [4.174, 6.262, 0.0], [2.087, 6.262, 1.476], [2.087, 10.436, 1.476], [2.087, 2.087, 1.476], [6.262, 6.262, 1.476], [6.262, 10.436, 1.476], [6.262, 2.087, 1.476], [2.087, 8.349, 2.952], [2.087, 0.0, 2.952], [2.087, 4.174, 2.952], [6.262, 8.349, 2.952], [6.262, 0.0, 2.952], [6.262, 4.174, 2.952], [4.174, 4.174, 4.428], [4.174, 8.349, 4.428], [4.174, 12.524, 4.428], [0.0, 4.174, 4.428], [0.0, 8.349, 4.428], [0.0, 0.0, 4.428], [4.258, 6.243, 5.887], [4.175, 10.452, 5.895], [4.144, 2.085, 5.989], [0.042, 6.246, 5.913], [-0.02, 10.452, 5.878], [-0.066, 2.086, 5.911], [6.268, 2.104, 7.487], [6.306, 6.154, 7.405], [6.26, 10.515, 7.36], [1.974, 2.103, 7.42], [2.179, 6.232, 7.324], [2.066, 10.511, 7.319], [2.221, 8.404, 8.692], [6.436, 8.355, 8.71], [2.075, 4.218, 8.878], [1.824, 12.477, 8.919], [6.114, 12.508, 8.981], [6.407, 4.166, 9.086], [0.176, 7.86, 10.103], [4.324, 8.392, 10.102], [4.165, 3.63, 10.229], [3.905, 0.51, 10.299], [8.148, 12.175, 10.615], [0.25, 4.689, 10.689], [2.74, 7.038, 11.983], [0.254, 9.434, 12.288], [1.183, 1.755, 12.328], [4.032, 10.261, 12.338], [5.94, 0.987, 12.383], [6.543, 6.334, 12.442], [3.631, 2.052, 12.598], [3.247, 4.324, 12.691], [0.599, 6.842, 12.658], [7.359, 2.938, 12.678], [2.022, 11.736, 12.764], [4.707, 7.838, 12.749], [6.534, 10.941, 12.775], [2.324, 8.902, 13.58], [7.911, 0.442, 13.648], [1.218, 3.906, 13.615], [4.223, 12.306, 13.664], [5.256, 4.744, 13.636], [7.028, 8.278, 13.746], [2.961, 6.161, 14.231], [1.045, 5.794, 14.4], [6.728, 3.711, 14.448], [0.214, 10.359, 14.512], [1.114, 12.074, 14.532], [3.85, 7.958, 14.536], [5.758, 1.974, 14.555], [7.484, 5.572, 14.545], [3.856, 1.595, 14.556], [4.756, 9.745, 14.59], [6.652, 10.044, 14.598], [1.958, 1.326, 14.58], [3.497, 3.422, 15.28], [4.379, 5.212, 15.394], [1.599, 3.104, 15.435], [1.601, 9.346, 15.45], [7.177, 0.986, 15.487], [5.254, 6.952, 15.461], [4.41, 11.473, 15.522], [0.76, 7.532, 15.466], [7.187, 7.308, 15.502], [2.511, 11.095, 15.516], [8.048, 2.74, 15.543], [6.312, 11.732, 15.583], [4.06, 0.719, 16.339], [6.864, 9.076, 16.372], [1.295, 4.904, 16.282], [0.35, 12.588, 16.356], [3.101, 8.423, 16.331], [5.886, 4.213, 16.3], [4.525, 10.451, 17.289], [7.31, 6.281, 17.256], [1.768, 2.143, 17.254], [0.793, 9.826, 17.264], [3.573, 5.648, 17.212], [6.367, 1.478, 17.289], [2.37, 11.962, 18.115], [5.146, 7.766, 18.117], [7.934, 3.606, 18.101], [4.13, 3.002, 18.083], [6.914, 11.332, 18.129], [1.341, 7.153, 18.089], [3.27, 1.198, 18.139], [6.043, 9.528, 18.157], [0.486, 5.355, 18.112], [0.468, 11.607, 18.151], [3.242, 7.419, 18.125], [6.029, 3.262, 18.136], [6.573, 0.55, 19.078], [1.003, 8.89, 19.054], [3.786, 4.723, 19.042], [3.774, 10.964, 19.07], [6.562, 6.78, 19.075], [0.997, 2.62, 19.066], [2.904, 9.157, 19.086], [5.687, 4.99, 19.093], [0.127, 0.828, 19.099], [4.669, 0.203, 19.108], [7.45, 8.54, 19.106], [1.884, 4.377, 19.087], [6.221, 2.329, 19.946], [0.675, 10.67, 19.926], [3.432, 6.486, 19.921], [2.524, 1.705, 19.955], [5.289, 10.031, 19.958], [8.084, 5.854, 19.965], [6.688, 12.084, 20.877], [1.094, 7.902, 20.857], [3.897, 3.742, 20.876], [2.988, 11.429, 20.853], [5.776, 7.251, 20.883], [0.207, 3.093, 20.875]]}, "structure_relaxed_in_r2scan": {"lattice_angstrom": [[8.349, 0.0, 0.0], [0.0, 12.523, 0.0], [1.814, 2.911, 37.454]], "species": ["V", "V", "V", "V", "C", "C", "C", "C", "V", "V", "C", "C", "V", "C", "C", "V", "V", "C", "C", "V", "C", "C", "V", "V", "V", "V", "V", "V", "V", "V", "V", "V", "V", "V", "V", "V", "P", "P", "P", "P", "P", "P", "P", "P", "In", "In", "In", "In", "In", "In", "P", "P", "P", "P", "P", "P", "In", "In", "In", "In", "In", "In", "P", "P", "P", "P", "P", "P", "In", "In", "In", "In", "In", "In", "P", "P", "P", "P", "P", "P", "In", "In", "In", "In", "In", "In", "P", "P", "P", "P", "P", "P", "In", "In", "In", "In", "In", "In", "P", "P", "P", "P", "P", "P", "In", "In", "In", "In", "In", "In", "P", "P", "P", "P", "P", "P", "In", "In", "In", "In", "In", "In", "P", "P", "P", "P", "P", "P", "In", "In", "In", "In", "In", "In", "P", "P", "P", "P", "P", "P", "V", "P", "V", "V", "V", "V", "V", "V", "V", "V", "V", "V", "V", "V", "C", "C", "V", "C", "C", "V", "V", "C", "V", "C", "V", "V", "C", "C", "C", "C", "V", "C", "V", "C", "V", "V", "V", "V", "V", "V", "V", "V", "V", "V", "V", "V", "V", "V", "V", "V", "V", "V", "V", "V", "V", "C", "C", "C", "C", "C", "C", "C", "C", "C", "C", "C", "C", "V", "V", "V", "V", "V", "V", "V", "V", "V", "V", "V", "V", "V", "V", "V", "V", "V", "V"], "cartesian_positions_angstrom": [[1.701, 5.844, -15.779], [7.297, 10.004, -15.813], [5.488, 6.48, -15.763], [4.489, 1.668, -15.732], [6.378, 8.231, -15.732], [0.782, 4.074, -15.738], [3.593, 12.407, -15.703], [0.836, 10.292, -15.72], [2.735, 10.644, -15.642], [8.278, 2.306, -15.703], [3.594, 6.099, -15.677], [6.382, 1.919, -15.649], [7.828, 7.205, -14.838], [1.392, 7.552, -14.807], [6.962, 11.684, -14.801], [2.247, 3.106, -14.801], [5.064, 11.406, -14.796], [4.138, 3.367, -14.752], [4.16, 9.648, -14.738], [3.27, 7.86, -14.732], [6.85, 5.499, -14.759], [1.344, 1.346, -14.738], [0.501, 12.059, -14.711], [6.016, 3.681, -14.686], [0.928, 9.316, -13.955], [0.026, 4.561, -13.968], [2.862, 0.377, -13.913], [5.693, 8.692, -13.906], [3.747, 5.157, -13.875], [6.605, 0.914, -13.856], [7.223, 10.631, -13.039], [6.016, 6.314, -13.033], [1.432, 6.584, -13.0], [0.854, 2.046, -12.902], [4.365, 2.348, -12.886], [3.776, 10.256, -12.818], [1.596, 11.154, -12.78], [7.033, 2.935, -12.683], [1.914, 4.222, -12.658], [4.805, 12.437, -12.672], [7.704, 8.129, -12.603], [3.855, 7.432, -12.495], [5.273, 4.368, -12.172], [8.308, 12.53, -12.093], [5.878, 10.35, -10.591], [2.501, 2.05, -10.548], [1.852, 6.328, -10.308], [6.488, 6.287, -10.292], [2.753, 10.39, -10.199], [5.588, 2.068, -10.193], [6.212, 12.428, -8.952], [2.147, 0.017, -8.924], [2.178, 4.147, -8.931], [6.234, 8.4, -8.869], [6.332, 4.153, -8.836], [2.066, 8.375, -8.782], [4.188, 12.53, -7.365], [4.208, 4.215, -7.381], [4.176, 8.323, -7.347], [-0.003, 12.522, -7.508], [0.104, 4.121, -7.397], [-0.042, 8.399, -7.348], [4.181, 2.107, -5.904], [4.178, 6.26, -5.873], [4.178, 10.435, -5.894], [0.008, 2.041, -5.925], [0.002, 6.25, -5.929], [-0.004, 10.491, -5.909], [6.262, 10.436, -4.428], [6.262, 2.087, -4.428], [6.262, 6.262, -4.428], [2.087, 10.436, -4.428], [2.087, 2.087, -4.428], [2.087, 6.262, -4.428], [6.262, 0.0, -2.952], [6.262, 4.174, -2.952], [6.262, 8.349, -2.952], [2.087, 0.0, -2.952], [2.087, 4.174, -2.952], [2.087, 8.349, -2.952], [0.0, 8.349, -1.476], [0.0, 12.524, -1.476], [0.0, 4.174, -1.476], [4.174, 8.349, -1.476], [4.174, 12.524, -1.476], [4.174, 4.174, -1.476], [0.0, 10.436, 0.0], [0.0, 2.087, 0.0], [0.0, 6.262, 0.0], [4.174, 10.436, 0.0], [4.174, 2.087, 0.0], [4.174, 6.262, 0.0], [2.087, 6.262, 1.476], [2.087, 10.436, 1.476], [2.087, 2.087, 1.476], [6.262, 6.262, 1.476], [6.262, 10.436, 1.476], [6.262, 2.087, 1.476], [2.087, 8.349, 2.952], [2.087, 0.0, 2.952], [2.087, 4.174, 2.952], [6.262, 8.349, 2.952], [6.262, 0.0, 2.952], [6.262, 4.174, 2.952], [4.174, 4.174, 4.428], [4.174, 8.349, 4.428], [4.174, 12.524, 4.428], [0.0, 4.174, 4.428], [0.0, 8.349, 4.428], [0.0, 0.0, 4.428], [4.231, 6.248, 5.883], [4.168, 10.449, 5.902], [4.149, 2.085, 5.984], [0.016, 6.253, 5.908], [-0.046, 10.452, 5.885], [-0.072, 2.079, 5.898], [6.275, 2.091, 7.499], [6.278, 6.146, 7.402], [6.242, 10.518, 7.393], [1.97, 2.093, 7.404], [2.152, 6.223, 7.322], [2.049, 10.53, 7.314], [2.136, 8.406, 8.682], [6.362, 8.336, 8.752], [2.025, 4.199, 8.86], [1.859, 12.495, 8.921], [6.118, 12.501, 9.017], [6.41, 4.173, 9.059], [0.109, 7.801, 10.12], [4.223, 8.419, 10.098], [4.158, 3.578, 10.12], [3.908, 0.491, 10.392], [8.194, 12.213, 10.593], [0.215, 4.623, 10.718], [2.788, 6.961, 11.953], [0.261, 9.455, 12.285], [1.265, 1.758, 12.296], [3.98, 10.267, 12.354], [6.006, 1.049, 12.399], [6.523, 6.363, 12.504], [3.685, 2.128, 12.641], [3.296, 4.484, 12.458], [0.619, 6.836, 12.676], [7.543, 2.91, 12.803], [2.019, 11.738, 12.759], [4.687, 7.894, 12.771], [6.654, 10.995, 12.819], [2.288, 8.894, 13.593], [7.956, 0.473, 13.686], [1.351, 3.936, 13.6], [4.271, 12.348, 13.65], [5.26, 4.701, 13.64], [7.102, 8.277, 13.761], [2.976, 6.154, 14.253], [1.08, 5.79, 14.404], [6.709, 3.702, 14.489], [0.212, 10.378, 14.531], [1.148, 12.08, 14.527], [3.842, 7.949, 14.537], [5.759, 1.964, 14.583], [7.511, 5.53, 14.551], [3.855, 1.609, 14.588], [4.76, 9.742, 14.553], [6.653, 10.023, 14.602], [1.965, 1.369, 14.553], [3.524, 3.394, 15.455], [4.399, 5.192, 15.368], [1.63, 3.118, 15.443], [1.628, 9.347, 15.458], [7.222, 0.982, 15.5], [5.29, 6.944, 15.414], [4.434, 11.475, 15.495], [0.78, 7.518, 15.496], [7.219, 7.298, 15.508], [2.529, 11.095, 15.496], [8.066, 2.753, 15.525], [6.325, 11.73, 15.57], [4.057, 0.709, 16.355], [6.873, 9.066, 16.378], [1.294, 4.905, 16.3], [0.414, 12.595, 16.368], [3.144, 8.425, 16.339], [5.918, 4.238, 16.324], [4.506, 10.434, 17.267], [7.294, 6.254, 17.251], [1.744, 2.115, 17.252], [0.82, 9.829, 17.252], [3.592, 5.656, 17.196], [6.378, 1.472, 17.275], [2.378, 11.943, 18.13], [5.151, 7.747, 18.108], [7.944, 3.584, 18.121], [4.12, 3.003, 18.074], [6.912, 11.33, 18.115], [1.332, 7.152, 18.084], [3.261, 1.188, 18.153], [6.027, 9.52, 18.155], [0.478, 5.342, 18.124], [0.464, 11.596, 18.158], [3.236, 7.407, 18.133], [6.026, 3.248, 18.145], [6.595, 0.549, 19.075], [1.02, 8.889, 19.051], [3.801, 4.73, 19.04], [3.8, 10.958, 19.074], [6.577, 6.777, 19.072], [1.02, 2.617, 19.078], [2.922, 9.14, 19.106], [5.701, 4.974, 19.111], [0.148, 0.812, 19.122], [4.681, 0.209, 19.114], [7.454, 8.548, 19.096], [1.891, 4.388, 19.107], [6.217, 2.318, 19.963], [0.68, 10.658, 19.945], [3.44, 6.486, 19.943], [2.558, 1.717, 19.97], [5.315, 10.038, 19.971], [8.101, 5.858, 19.978], [6.668, 12.081, 20.873], [1.06, 7.889, 20.85], [3.882, 3.738, 20.868], [3.006, 11.428, 20.865], [5.772, 7.238, 20.873], [0.212, 3.081, 20.883]]}}, {"contact_face": "(001)", "contact_strains_percent": [2.9, -1.9], "area_angstrom2": 104.6, "formula": "C40In48P56V97", "electron_barrier_eV": 0.27, "hole_barrier_eV": 1.07, "interface_energy_J_per_m2": 1.22, "rough_electron_barriers_at_the_semiconductors_upper_and_lower_faces_from_the_field_in_its_middle_eV": [0.14, 0.39], "k_mesh": [4, 2, 1], "largest_force_eV_per_angstrom": 0.116, "relaxation_settled": true, "thickest_mixed_layer_angstrom": 0.9, "contact_atoms": 137, "contact_atoms_over_3.6_angstrom_from_the_semiconductors": 90, "structure_from_the_learned_potential": {"lattice_angstrom": [[4.174, 4.174, 0.0], [-12.523, 12.523, 0.0], [3.596, 0.36, 39.762]], "species": ["V", "V", "V", "V", "V", "V", "V", "V", "V", "V", "V", "V", "V", "V", "V", "V", "C", "C", "C", "C", "C", "C", "C", "C", "V", "V", "V", "V", "V", "V", "V", "V", "V", "V", "V", "V", "V", "V", "V", "V", "P", "P", "P", "P", "P", "P", "P", "V", "In", "In", "In", "In", "In", "In", "P", "P", "P", "P", "P", "P", "In", "In", "In", "In", "In", "In", "P", "P", "P", "P", "P", "P", "In", "In", "In", "In", "In", "In", "P", "P", "P", "P", "P", "P", "In", "In", "In", "In", "In", "In", "P", "P", "P", "P", "P", "P", "In", "In", "In", "In", "In", "In", "P", "P", "P", "P", "P", "P", "In", "In", "In", "In", "In", "In", "P", "P", "P", "P", "P", "P", "In", "In", "In", "In", "In", "In", "P", "P", "P", "P", "P", "P", "In", "In", "In", "In", "In", "In", "P", "P", "P", "P", "P", "P", "P", "V", "V", "V", "V", "V", "V", "V", "V", "V", "V", "V", "V", "V", "V", "V", "V", "C", "C", "C", "C", "C", "C", "C", "C", "V", "V", "V", "V", "V", "V", "V", "V", "V", "V", "V", "V", "V", "V", "V", "V", "C", "C", "C", "C", "C", "C", "C", "C", "V", "V", "V", "V", "V", "V", "V", "V", "V", "V", "V", "V", "V", "V", "V", "V", "C", "C", "C", "C", "C", "C", "C", "C", "V", "V", "V", "V", "V", "V", "V", "V", "V", "V", "V", "V", "V", "V", "V", "V", "C", "C", "C", "C", "C", "C", "C", "C"], "cartesian_positions_angstrom": [[-1.218, 5.266, -16.516], [0.914, 7.327, -16.513], [-7.469, 11.52, -16.473], [-2.205, 10.447, -16.471], [-4.332, 8.404, -16.47], [-5.338, 13.553, -16.467], [1.925, 2.136, -16.409], [4.072, 4.177, -16.372], [-6.811, 8.933, -15.726], [-1.685, 7.966, -15.738], [-7.925, 14.197, -15.703], [-9.942, 12.083, -15.679], [-3.729, 5.853, -15.708], [-4.775, 11.052, -15.701], [-0.575, 2.675, -15.687], [1.515, 4.822, -15.652], [-0.366, 4.503, -14.924], [0.132, 8.198, -14.923], [-6.611, 10.734, -14.874], [-6.118, 14.391, -14.851], [-2.956, 11.277, -14.831], [-3.505, 7.663, -14.809], [-9.761, 13.898, -14.771], [3.31, 5.046, -14.715], [-0.121, 6.341, -14.098], [-2.221, 4.27, -14.036], [-8.47, 10.424, -14.017], [-6.366, 12.544, -13.986], [-5.318, 7.467, -13.947], [-3.18, 9.481, -13.936], [3.044, 3.2, -13.882], [0.944, 1.104, -13.82], [-3.81, 12.203, -13.358], [-11.133, 11.169, -13.368], [-2.624, 6.785, -13.294], [-0.676, 8.914, -13.288], [0.427, 3.79, -13.268], [-8.83, 13.042, -13.266], [-5.889, 9.946, -13.22], [2.422, 5.835, -13.101], [-1.044, 5.272, -12.234], [0.797, 7.432, -12.219], [-7.501, 11.419, -12.145], [-4.51, 6.582, -11.867], [-3.965, 10.439, -11.854], [-8.634, 14.891, -11.785], [0.13, 2.077, -11.671], [1.96, 3.548, -11.398], [-5.822, 13.652, -11.35], [-10.513, 12.803, -11.074], [-2.344, 6.328, -10.303], [-6.094, 10.247, -10.23], [-2.12, 2.163, -10.214], [-2.128, 10.385, -10.116], [-6.173, 12.488, -9.02], [2.041, 4.094, -9.006], [-2.122, 4.253, -8.805], [-2.066, 8.287, -8.741], [-6.281, 8.285, -8.692], [-10.42, 11.911, -8.784], [-4.26, 12.624, -7.336], [-8.364, 12.611, -7.524], [0.031, 8.31, -7.283], [-4.169, 8.367, -7.276], [4.191, 4.169, -7.504], [0.041, 4.161, -7.41], [-8.327, 10.537, -5.915], [-8.361, 14.63, -5.942], [-4.174, 6.25, -5.877], [-4.176, 10.49, -5.899], [-0.008, 2.064, -5.954], [0.002, 6.212, -5.886], [-6.262, 6.262, -4.428], [-6.262, 10.436, -4.428], [2.087, 6.262, -4.428], [-2.087, 6.262, -4.428], [-6.262, 14.611, -4.428], [-10.436, 14.611, -4.428], [-6.262, 8.349, -2.952], [-6.262, 12.524, -2.952], [-2.087, 4.174, -2.952], [-2.087, 8.349, -2.952], [-10.436, 12.524, -2.952], [2.087, 4.174, -2.952], [0.0, 8.349, -1.476], [-4.174, 8.349, -1.476], [4.174, 4.174, -1.476], [0.0, 4.174, -1.476], [-4.174, 12.524, -1.476], [-8.349, 12.524, -1.476], [-4.174, 6.262, 0.0], [-4.174, 10.436, 0.0], [0.0, 2.087, 0.0], [0.0, 6.262, 0.0], [-8.349, 10.436, 0.0], [-8.349, 14.611, 0.0], [2.087, 6.262, 1.476], [-2.087, 6.262, 1.476], [-6.262, 14.611, 1.476], [-10.436, 14.611, 1.476], [-2.087, 10.436, 1.476], [-6.262, 10.436, 1.476], [-2.087, 4.174, 2.952], [-2.087, 8.349, 2.952], [-10.436, 12.524, 2.952], [2.087, 4.174, 2.952], [-6.262, 8.349, 2.952], [-6.262, 12.524, 2.952], [4.174, 4.174, 4.428], [0.0, 4.174, 4.428], [-4.174, 12.524, 4.428], [-8.349, 12.524, 4.428], [0.0, 8.349, 4.428], [-4.174, 8.349, 4.428], [-0.031, 2.089, 5.924], [0.048, 6.275, 5.918], [-8.359, 10.431, 5.892], [-8.352, 14.603, 5.928], [-4.141, 6.259, 5.926], [-4.2, 10.435, 5.92], [-6.245, 14.545, 7.37], [-10.468, 14.625, 7.369], [-2.088, 10.441, 7.336], [-6.306, 10.473, 7.376], [2.095, 6.333, 7.464], [-2.024, 6.212, 7.374], [-2.039, 8.334, 8.799], [1.948, 4.192, 8.852], [-6.324, 8.36, 8.822], [-10.434, 12.474, 8.812], [-6.265, 12.502, 8.926], [-1.951, 4.247, 9.02], [4.106, 4.086, 10.153], [-4.174, 8.315, 10.173], [-4.164, 4.38, 10.292], [-8.43, 12.636, 10.36], [-4.132, 12.315, 10.422], [0.114, 4.222, 10.752], [-4.307, 6.465, 11.917], [-8.703, 14.776, 11.941], [-4.047, 10.085, 11.975], [0.045, 1.654, 11.977], [0.787, 7.073, 12.272], [-7.416, 11.251, 12.294], [-5.38, 13.606, 12.307], [-0.66, 8.713, 13.302], [2.34, 5.651, 13.309], [-5.922, 9.784, 13.357], [-6.864, 15.079, 13.365], [-3.868, 12.003, 13.364], [-8.903, 12.864, 13.375], [0.5, 3.467, 13.393], [-2.586, 6.597, 13.479], [-5.333, 7.258, 13.994], [2.883, 2.993, 14.032], [-3.174, 9.305, 14.05], [-11.654, 13.381, 14.056], [-6.409, 12.426, 14.109], [-2.279, 4.051, 14.106], [-0.227, 6.143, 14.169], [-8.491, 10.34, 14.192], [-2.976, 11.123, 14.886], [-9.806, 13.722, 14.9], [3.221, 4.84, 14.892], [-3.547, 7.486, 14.918], [-0.423, 4.293, 14.918], [0.089, 8.009, 14.982], [-6.627, 10.59, 15.003], [-6.171, 14.27, 15.01], [-4.794, 10.893, 15.783], [-0.642, 2.502, 15.786], [1.419, 4.646, 15.79], [-3.772, 5.667, 15.798], [-10.015, 11.94, 15.818], [-6.859, 8.766, 15.819], [-7.979, 14.069, 15.823], [-1.717, 7.808, 15.825], [1.865, 1.972, 16.546], [3.998, 4.011, 16.551], [-1.271, 5.098, 16.553], [-4.383, 8.243, 16.555], [-2.249, 10.295, 16.557], [0.866, 7.142, 16.584], [-5.386, 13.408, 16.604], [-7.5, 11.363, 16.604], [2.181, 3.794, 17.423], [-0.958, 6.931, 17.44], [-4.07, 10.067, 17.43], [-7.219, 13.206, 17.453], [-10.871, 12.681, 17.441], [-1.469, 3.272, 17.425], [-4.603, 6.423, 17.432], [-7.722, 9.54, 17.452], [-7.002, 15.022, 18.324], [2.398, 5.612, 18.291], [-0.736, 8.76, 18.304], [-3.865, 11.885, 18.301], [-9.048, 12.888, 18.317], [0.347, 3.489, 18.29], [-2.786, 6.627, 18.3], [-5.906, 9.764, 18.316], [3.025, 3.028, 19.058], [-0.108, 6.165, 19.056], [-3.233, 9.301, 19.055], [-6.378, 12.437, 19.085], [0.896, 0.993, 19.071], [-2.24, 4.119, 19.051], [-5.369, 7.265, 19.059], [-8.503, 10.387, 19.078], [-9.809, 13.724, 19.951], [-0.417, 4.331, 19.915], [-3.55, 7.47, 19.926], [-6.684, 10.602, 19.943], [3.241, 4.844, 19.927], [0.102, 7.989, 19.925], [-3.028, 11.121, 19.928], [-6.163, 14.258, 19.956], [-7.981, 14.042, 20.835], [1.419, 4.63, 20.784], [-1.72, 7.786, 20.794], [-4.85, 10.909, 20.802], [-10.016, 11.909, 20.84], [-0.634, 2.512, 20.785], [-3.758, 5.65, 20.793], [-6.897, 8.78, 20.802], [1.877, 1.96, 21.586], [-1.261, 5.111, 21.534], [-4.392, 8.234, 21.554], [-7.522, 11.371, 21.579], [4.013, 4.016, 21.569], [0.863, 7.15, 21.549], [-2.259, 10.283, 21.551], [-5.401, 13.416, 21.587], [2.19, 3.792, 22.421], [-0.958, 6.945, 22.416], [-4.082, 10.061, 22.42], [-7.221, 13.203, 22.469], [-10.848, 12.672, 22.477], [-1.484, 3.292, 22.398], [-4.6, 6.414, 22.421], [-7.735, 9.541, 22.429]]}, "structure_relaxed_in_r2scan": {"lattice_angstrom": [[4.174, 4.174, 0.0], [-12.523, 12.523, 0.0], [3.588, 0.33, 39.689]], "species": ["V", "V", "V", "V", "V", "V", "V", "V", "V", "V", "V", "V", "V", "V", "V", "V", "C", "C", "C", "C", "C", "C", "C", "C", "V", "V", "V", "V", "V", "V", "V", "V", "V", "V", "V", "V", "V", "V", "V", "V", "P", "P", "P", "P", "P", "P", "P", "V", "In", "In", "In", "In", "In", "In", "P", "P", "P", "P", "P", "P", "In", "In", "In", "In", "In", "In", "P", "P", "P", "P", "P", "P", "In", "In", "In", "In", "In", "In", "P", "P", "P", "P", "P", "P", "In", "In", "In", "In", "In", "In", "P", "P", "P", "P", "P", "P", "In", "In", "In", "In", "In", "In", "P", "P", "P", "P", "P", "P", "In", "In", "In", "In", "In", "In", "P", "P", "P", "P", "P", "P", "In", "In", "In", "In", "In", "In", "P", "P", "P", "P", "P", "P", "In", "In", "In", "In", "In", "In", "P", "P", "P", "P", "P", "P", "P", "V", "V", "V", "V", "V", "V", "V", "V", "V", "V", "V", "V", "V", "V", "V", "V", "C", "C", "C", "C", "C", "C", "C", "C", "V", "V", "V", "V", "V", "V", "V", "V", "V", "V", "V", "V", "V", "V", "V", "V", "C", "C", "C", "C", "C", "C", "C", "C", "V", "V", "V", "V", "V", "V", "V", "V", "V", "V", "V", "V", "V", "V", "V", "V", "C", "C", "C", "C", "C", "C", "C", "C", "V", "V", "V", "V", "V", "V", "V", "V", "V", "V", "V", "V", "V", "V", "V", "V", "C", "C", "C", "C", "C", "C", "C", "C"], "cartesian_positions_angstrom": [[-1.223, 5.31, -16.527], [0.937, 7.355, -16.51], [-7.469, 11.555, -16.441], [-2.188, 10.476, -16.446], [-4.321, 8.439, -16.454], [-5.324, 13.566, -16.467], [1.906, 2.168, -16.358], [4.069, 4.188, -16.369], [-6.78, 8.959, -15.712], [-1.671, 8.02, -15.741], [-7.939, 14.234, -15.679], [-9.922, 12.087, -15.641], [-3.656, 5.885, -15.679], [-4.76, 11.135, -15.664], [-0.565, 2.687, -15.68], [1.52, 4.891, -15.623], [-0.361, 4.517, -14.961], [0.131, 8.229, -14.926], [-6.584, 10.745, -14.841], [-6.137, 14.398, -14.849], [-2.933, 11.301, -14.79], [-3.466, 7.7, -14.781], [-9.775, 13.895, -14.736], [3.312, 5.056, -14.682], [-0.134, 6.357, -14.18], [-2.197, 4.249, -14.108], [-8.472, 10.39, -14.1], [-6.384, 12.566, -13.984], [-5.275, 7.518, -13.96], [-3.115, 9.512, -13.911], [3.069, 3.2, -13.87], [0.935, 1.099, -13.785], [-3.756, 12.237, -13.291], [-11.174, 11.133, -13.346], [-2.588, 6.808, -13.252], [-0.707, 8.955, -13.303], [0.473, 3.715, -13.358], [-8.839, 12.993, -13.259], [-5.89, 9.89, -13.194], [2.382, 5.861, -13.098], [-0.958, 5.234, -12.285], [0.757, 7.458, -12.261], [-7.541, 11.313, -12.158], [-4.542, 6.651, -11.876], [-3.967, 10.419, -11.822], [-8.662, 14.878, -11.75], [0.132, 2.072, -11.679], [1.958, 3.614, -11.414], [-5.977, 13.581, -11.338], [-10.522, 12.826, -11.053], [-2.326, 6.334, -10.358], [-6.068, 10.199, -10.219], [-2.117, 2.147, -10.221], [-2.11, 10.343, -10.094], [-6.194, 12.443, -9.01], [2.046, 4.051, -9.002], [-2.125, 4.253, -8.834], [-2.07, 8.253, -8.721], [-6.276, 8.252, -8.675], [-10.431, 11.868, -8.796], [-4.26, 12.621, -7.343], [-8.385, 12.603, -7.532], [0.04, 8.302, -7.288], [-4.168, 8.356, -7.262], [4.192, 4.168, -7.499], [0.039, 4.164, -7.424], [-8.335, 10.533, -5.909], [-8.362, 14.623, -5.933], [-4.174, 6.237, -5.865], [-4.179, 10.49, -5.89], [-0.008, 2.069, -5.946], [0.005, 6.209, -5.88], [-6.262, 6.262, -4.428], [-6.262, 10.436, -4.428], [2.087, 6.262, -4.428], [-2.087, 6.262, -4.428], [-6.262, 14.611, -4.428], [-10.436, 14.611, -4.428], [-6.262, 8.349, -2.952], [-6.262, 12.524, -2.952], [-2.087, 4.174, -2.952], [-2.087, 8.349, -2.952], [-10.436, 12.524, -2.952], [2.087, 4.174, -2.952], [0.0, 8.349, -1.476], [-4.174, 8.349, -1.476], [4.174, 4.174, -1.476], [0.0, 4.174, -1.476], [-4.174, 12.524, -1.476], [-8.349, 12.524, -1.476], [-4.174, 6.262, 0.0], [-4.174, 10.436, 0.0], [0.0, 2.087, 0.0], [0.0, 6.262, 0.0], [-8.349, 10.436, 0.0], [-8.349, 14.611, 0.0], [2.087, 6.262, 1.476], [-2.087, 6.262, 1.476], [-6.262, 14.611, 1.476], [-10.436, 14.611, 1.476], [-2.087, 10.436, 1.476], [-6.262, 10.436, 1.476], [-2.087, 4.174, 2.952], [-2.087, 8.349, 2.952], [-10.436, 12.524, 2.952], [2.087, 4.174, 2.952], [-6.262, 8.349, 2.952], [-6.262, 12.524, 2.952], [4.174, 4.174, 4.428], [0.0, 4.174, 4.428], [-4.174, 12.524, 4.428], [-8.349, 12.524, 4.428], [0.0, 8.349, 4.428], [-4.174, 8.349, 4.428], [-0.037, 2.092, 5.919], [0.06, 6.274, 5.918], [-8.353, 10.433, 5.889], [-8.339, 14.604, 5.918], [-4.124, 6.257, 5.919], [-4.209, 10.438, 5.909], [-6.237, 14.533, 7.384], [-10.459, 14.626, 7.353], [-2.085, 10.439, 7.316], [-6.305, 10.489, 7.396], [2.102, 6.359, 7.496], [-2.009, 6.2, 7.395], [-2.028, 8.344, 8.788], [2.0, 4.184, 8.838], [-6.326, 8.351, 8.802], [-10.392, 12.485, 8.796], [-6.25, 12.51, 8.974], [-1.91, 4.262, 9.081], [4.17, 4.092, 10.14], [-4.175, 8.322, 10.143], [-4.159, 4.405, 10.306], [-8.424, 12.618, 10.412], [-4.09, 12.318, 10.473], [0.276, 4.255, 10.802], [-4.386, 6.48, 11.914], [-8.76, 14.804, 11.946], [-4.031, 10.042, 11.994], [-0.057, 1.711, 11.933], [0.713, 7.072, 12.309], [-7.412, 11.204, 12.363], [-5.419, 13.624, 12.365], [-0.706, 8.709, 13.286], [2.248, 5.576, 13.305], [-5.919, 9.724, 13.396], [-6.924, 15.072, 13.38], [-3.882, 12.004, 13.348], [-8.938, 12.833, 13.354], [0.481, 3.391, 13.458], [-2.592, 6.671, 13.402], [-5.343, 7.31, 14.021], [2.862, 2.964, 14.051], [-3.141, 9.329, 14.061], [-11.702, 13.394, 14.032], [-6.425, 12.423, 14.204], [-2.291, 4.067, 14.138], [-0.281, 6.112, 14.232], [-8.502, 10.318, 14.284], [-2.978, 11.136, 14.885], [-9.834, 13.684, 14.881], [3.192, 4.814, 14.882], [-3.542, 7.493, 14.89], [-0.453, 4.273, 14.945], [0.076, 8.006, 14.965], [-6.625, 10.574, 15.024], [-6.193, 14.272, 15.027], [-4.796, 10.952, 15.779], [-0.639, 2.482, 15.787], [1.397, 4.661, 15.776], [-3.715, 5.667, 15.771], [-9.983, 11.927, 15.815], [-6.84, 8.763, 15.838], [-7.995, 14.07, 15.822], [-1.714, 7.819, 15.81], [1.838, 1.973, 16.526], [3.991, 3.988, 16.54], [-1.287, 5.098, 16.574], [-4.38, 8.244, 16.549], [-2.245, 10.285, 16.563], [0.866, 7.13, 16.576], [-5.384, 13.403, 16.624], [-7.517, 11.377, 16.613], [2.179, 3.792, 17.402], [-0.956, 6.94, 17.428], [-4.069, 10.072, 17.411], [-7.224, 13.215, 17.458], [-10.876, 12.685, 17.419], [-1.475, 3.267, 17.418], [-4.587, 6.425, 17.402], [-7.719, 9.55, 17.459], [-7.023, 15.028, 18.307], [2.367, 5.609, 18.265], [-0.756, 8.766, 18.274], [-3.882, 11.889, 18.278], [-9.054, 12.863, 18.292], [0.343, 3.466, 18.258], [-2.782, 6.607, 18.275], [-5.9, 9.751, 18.3], [3.036, 3.026, 19.04], [-0.079, 6.166, 19.041], [-3.216, 9.304, 19.041], [-6.353, 12.437, 19.076], [0.892, 1.016, 19.047], [-2.245, 4.14, 19.034], [-5.37, 7.283, 19.035], [-8.507, 10.415, 19.078], [-9.818, 13.72, 19.924], [-0.419, 4.332, 19.878], [-3.553, 7.468, 19.898], [-6.686, 10.605, 19.926], [3.234, 4.842, 19.89], [0.098, 7.993, 19.894], [-3.026, 11.12, 19.901], [-6.173, 14.254, 19.939], [-7.988, 14.059, 20.803], [1.412, 4.657, 20.733], [-1.717, 7.806, 20.757], [-4.848, 10.943, 20.763], [-10.004, 11.908, 20.799], [-0.606, 2.511, 20.727], [-3.74, 5.651, 20.759], [-6.876, 8.78, 20.762], [1.847, 1.956, 21.553], [-1.275, 5.121, 21.494], [-4.412, 8.239, 21.518], [-7.542, 11.372, 21.558], [4.012, 3.998, 21.529], [0.868, 7.134, 21.514], [-2.25, 10.262, 21.516], [-5.405, 13.391, 21.561], [2.192, 3.792, 22.354], [-0.948, 6.948, 22.381], [-4.07, 10.071, 22.371], [-7.219, 13.209, 22.44], [-10.857, 12.672, 22.439], [-1.474, 3.302, 22.334], [-4.594, 6.429, 22.393], [-7.741, 9.541, 22.384]]}}], "notes_on_the_results": {"notes": ["in cells 1 and 2 the two interfaces together are rich in the semiconductor's anions, as the search could choose among a face's endings and add atoms; a real contact with fewer to draw on could have another barrier", "the search could add or remove atoms at the chemical potentials given, as if from a reservoir, and the interface energy includes what that gained; had the two crystals been their only source, with pure elements left over, the same cells would give 1.59 J/m², or less if those elements reacted in turn"]}, "run_times": ["structure search with the learned potential PET-MAD, 4 runs (189 to 266 atoms): 1,069 to 1,832 s each on 16 vCPUs (AMD EPYC, Intel Xeon).", "r²SCAN relaxation in our DFT code (225 atoms): 1,128 s on 16 vCPUs (Intel Xeon).", "r²SCAN single point in our DFT code (225 atoms): 725 s on 60 vCPUs (AMD EPYC).", "r²SCAN relaxation in our DFT code (241 atoms): 583 s on 60 vCPUs (Intel Xeon).", "r²SCAN single point in our DFT code (241 atoms): 204 s on 60 vCPUs (AMD EPYC)."]}